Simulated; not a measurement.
{"reaction": "BH2(NHMe) → BH3 + HN=CH2", "what": "β-Hydride elimination from NHMe in (methylamino)borane, in the gas", "ligands": {"NHMe": "methylamido"}, "about": "Each species is calculated as one uncharged molecule in vacuum, in its lowest form found, whatever its form in a real solid, liquid or vapour. Molecules are chosen to fill series, and some have never been made.", "series": ["β-Hydride elimination from NHMe in MH2(NHMe), in the gas", "β-Hydride elimination from X in BH2X, in the gas", "β-Hydride elimination from NHMe in B(NHMe)Z2, in the gas"], "method": {"program": "The DFT code, in Gaussian basis sets, with all electrons and scalar relativity (X2C).", "structures": "Shapes, conformers and spins were searched with the learned potential OrbMol-v2. The lowest few of each spin were then relaxed in PBE0-D3(BJ), which also gave the harmonic vibrations. That used x2c-TZVPPall on C and H, and the energies' basis on other atoms.", "energies": "Single points on those structures, each with a search for lower electronic states, in x2c-TZVPPall (quadruple zeta from K on) with added diffuse functions, and with no counterpoise correction. Open shells are unrestricted, and so is a singlet where that lowers it. Each species has the spin that is lowest in ωB97M-V, which is the main method. ωB97M(2) is a double hybrid.", "CCSD(T)": "On restricted Hartree–Fock orbitals, in x2c-TZVPPall, plus MP2's change on going to x2c-QZVPPall with added diffuse functions. Hf to Hg instead have cc-pwCVTZ-PP and cc-pwCVQZ-PP, with core potentials. The valence is correlated, with any shells just under it, and the rest is frozen. It isn't extrapolated to a complete basis.", "thermal_terms": "An ideal gas at 1 bar, of rigid rotors with PBE0-D3(BJ)'s unscaled harmonic vibrations. The entropy of modes under about 100 cm⁻¹ is damped by Grimme's formula. Only one conformer counts, so entropies and free energies of floppy molecules are rough. All the methods share these terms, and the spin–orbit shift.", "charges_and_bond_orders": "Intrinsic charges and spin populations come from the DFT code's own form of intrinsic atomic orbitals, and bond orders are Wiberg–Mayer indices in similar orbitals.", "spin_orbit_coupling": "Only degenerate radicals' first-order lowering is counted, from their PBE0 orbitals, or for a free atom from the DFT code's built-in PBE atom."}, "check_against_measurements": "This kind of step is unchecked, as the check had no such case. On 16 measured enthalpies of reductive elimination (of H2, CH4, SiH4 or a halogen, mostly from groups 13 and 14), ωB97M-V is off by a mean of 11 kJ/mol (3.7%), and passes the marks that were set beforehand.", "check_of_the_search": "Of 139 random reactions that were searched again, with 2.5 times the effort and other random starts, 0 of 263 species and 2 of 32 saddles came out over 4 kJ/mol lower. The largest fall in a barrier was 41 kJ/mol (13%). The reaction enthalpies moved by a mean of 0.1 kJ/mol (0.04%). That leaves out 1 whose repeat hadn't ended.", "products_less_reactants": {"enthalpy_at_298_K_kJ_per_mol": {"ωB97M-V": 268.5, "PBE0-D3(BJ)": 284.8, "r²SCAN-D4": 277.8, "ωB97M(2)": 268.8, "CCSD(T)": 260.6}, "agreement": "The 5 values agree on its sign. They span 24 kJ/mol, or 9% of ωB97M-V's.", "its_parts_kJ_per_mol": {"ωB97M-V electronic energy": 289.8, "spin–orbit shift": 0.0, "PBE0-D3(BJ) zero-point energy": -27.8, "heating to 298 K": 6.5}, "PBE0-D3(BJ)_entropy_at_298_K_J_per_mol_K": 147, "ωB97M-V_Gibbs_energy_at_1_bar_kJ_per_mol": {"298 K": 225, "500 K": 194, "700 K": 165}, "D3(BJ)_dispersion's_part_of_PBE0's_value_kJ_per_mol": 4.4}, "barrier": {"path": "One step, in the reactant's spin, in which a hydrogen moves from the ligand's β carbon to the centre, through a four-membered ring. No other mechanism was searched, and one may be faster.", "search": "It's the lowest found in 16 tries with the learned potential OrbMol-v2, refined in PBE0-D3(BJ). It was followed downhill to both sides in PBE0-D3(BJ) too.", "check_against_measurements": "This reaction counts as unchecked, as the check had too few cases like it. A check on 9 measured activation energies (of β-hydride elimination from alkyls of B, Al and Ga, and of the decay of SiH4, Si2H6 and GeH4) missed its marks, as only 5 gave a saddle in PBE0. With ωB97M-V added for such saddles, 9 of the same cases give one, and ωB97M-V is off by a mean of 10 kJ/mol (6.3%), and most on Si2H6, whose saddle lies under its products. Its changes between like molecules are 83% off, and too few are clear for a verdict.", "notes": ["In enthalpy the saddle lies below the separate products, so parting those takes more than this barrier."], "from_the_separate_reactants_to_the_saddle_without_tunnelling": {"enthalpy_at_298_K_kJ_per_mol": {"ωB97M-V": 236.8, "PBE0-D3(BJ)": 234.5, "r²SCAN-D4": 227.3, "ωB97M(2)": 240.1, "CCSD(T)": 239.1}, "agreement": "The 5 values agree on its sign. They span 13 kJ/mol, or 5% of ωB97M-V's.", "its_parts_kJ_per_mol": {"ωB97M-V electronic energy": 250.2, "spin–orbit shift": 0.0, "PBE0-D3(BJ) zero-point energy": -12.6, "heating to 298 K": -0.9}, "PBE0-D3(BJ)_entropy_at_298_K_J_per_mol_K": 1, "ωB97M-V_Gibbs_energy_at_1_bar_kJ_per_mol": {"298 K": 237, "500 K": 237, "700 K": 237}, "D3(BJ)_dispersion's_part_of_PBE0's_value_kJ_per_mol": -0.8}, "saddle_in_PBE0-D3(BJ)": {"imaginary_wavenumber_cm⁻¹": 434, "breaking": [{"bond": "C–H", "length_Å": 2.167, "order": 0.04}, {"bond": "B–N", "length_Å": 1.711, "order": 0.63}], "forming": [{"bond": "B–H", "length_Å": 1.232, "order": 0.9}], "moving_hydrogen's_intrinsic_charge_e": -0.01, "centre's_intrinsic_charge_e": -0.34, "atoms_Å": "B 0.000 0.000 0.000; H 0.452 -0.597 0.935; H -0.824 0.868 0.157; C 1.411 0.120 -1.608; N 1.244 0.972 -0.659; H 1.774 -0.871 -1.351; H -0.449 -0.727 -0.887; H 1.277 0.352 -2.666; H 0.923 1.879 -0.976"}}, "rates": {"method": "Transition-state theory for this one path, with no tunnelling or recrossing. It's capped where the step or its reverse would outrun the collisions of hard spheres 5 Å across. It's the forward rate alone, in the high-pressure limit, so a small molecule at a reactor's pressure can be far slower, and a surface far faster. The rates aren't checked against measurements, and an error of 10 kJ/mol changes one 8-fold at 300 °C. The methods share their entropies, whose error can be tenfold too, and isn't in the spread.", "200 °C": {"log10_of_the_rate_per_s": {"ωB97M-V": -13.1, "PBE0-D3(BJ)": -13.6, "r²SCAN-D4": -12.9, "ωB97M(2)": -13.5, "CCSD(T)": -13.4}, "spread_across_methods_in_powers_of_ten": 0.8, "in_ωB97M-V": {"set_by": "the saddle", "ΔH_kJ_per_mol": 236, "log10_of_the_prefactor_of_exp(−ΔH/RT)_per_s": 13.0}}, "300 °C": {"log10_of_the_rate_per_s": {"ωB97M-V": -8.5, "PBE0-D3(BJ)": -8.3, "r²SCAN-D4": -7.6, "ωB97M(2)": -8.8, "CCSD(T)": -8.7}, "spread_across_methods_in_powers_of_ten": 1.2, "in_ωB97M-V": {"set_by": "the saddle", "ΔH_kJ_per_mol": 236, "log10_of_the_prefactor_of_exp(−ΔH/RT)_per_s": 13.0}}, "400 °C": {"log10_of_the_rate_per_s": {"ωB97M-V": -5.2, "PBE0-D3(BJ)": -5.1, "r²SCAN-D4": -4.5, "ωB97M(2)": -5.5, "CCSD(T)": -5.4}, "spread_across_methods_in_powers_of_ten": 1.0, "in_ωB97M-V": {"set_by": "the saddle", "ΔH_kJ_per_mol": 236, "log10_of_the_prefactor_of_exp(−ΔH/RT)_per_s": 13.1}}}, "species": [{"species": "BH2(NHMe)", "name": "(methylamino)borane", "formula": "CH6BN", "spin": "singlet", "starts_relaxed": {"by the learned potential": 24, "by DFT, until clearly higher": 1}, "in_PBE0-D3(BJ)": {"bonds_to_the_centre": [{"ligand": "H", "count": 2, "distances_Å": {"B–H": 1.196}, "bond_order": 0.98, "relaxed_force_constant_N_per_m": 370, "ligand's_intrinsic_charge_e": 0.01}, {"ligand": "NHMe", "count": 1, "distances_Å": {"B–N": 1.383}, "bond_order": 1.48, "relaxed_force_constant_N_per_m": 697, "ligand's_intrinsic_charge_e": 0.01}], "angles_degrees": {"H–B–H": [122], "H–B–N": [119]}, "centre's_charge_e": {"intrinsic": -0.02, "Bader": 1.98}, "dipole_moment_D": 2.03, "highest_filled_level_eV": -7.89, "orbital_gap_eV": 7.72, "zero_point_energy_kJ_per_mol": 201.6, "entropy_at_298_K_J_per_mol_K": 268, "strongest_harmonic_infrared_bands_[cm⁻¹,km/mol]": [[809, 55], [1559, 75], [2566, 102], [2649, 156], [3035, 53]], "atoms_Å": "B 0.000 0.000 0.000; H 0.036 0.761 0.923; H -0.775 -0.912 -0.049; C 0.993 -0.628 -2.240; N 0.886 0.179 -1.047; H 1.982 -1.085 -2.328; H 0.251 -1.423 -2.197; H 0.811 -0.037 -3.142; H 1.542 0.942 -1.009"}}, {"species": "BH3", "name": "borane", "formula": "H3B", "spin": "singlet", "starts_relaxed": {"by the learned potential": 16, "by DFT, until clearly higher": 3}, "in_PBE0-D3(BJ)": {"bonds_to_the_centre": [{"ligand": "H", "count": 3, "distances_Å": {"B–H": 1.193}, "bond_order": 1.0, "relaxed_force_constant_N_per_m": 381, "ligand's_intrinsic_charge_e": 0.03}], "angles_degrees": {"H–B–H": [120]}, "centre's_charge_e": {"intrinsic": -0.08, "Bader": 1.89}, "dipole_moment_D": 0.0, "highest_filled_level_eV": -9.92, "orbital_gap_eV": 7.94, "zero_point_energy_kJ_per_mol": 68.6, "entropy_at_298_K_J_per_mol_K": 188, "strongest_harmonic_infrared_bands_[cm⁻¹,km/mol]": [[1148, 78], [1192, 23], [2695, 246]], "atoms_Å": "B 0.000 0.000 0.000; H 0.316 -0.720 -0.897; H -0.012 1.182 -0.160; H -0.305 -0.462 1.056"}}, {"species": "HN=CH2", "name": "methanimine", "formula": "CH3N", "smiles": "C=N", "spin": "singlet"}], "run_times": ["search over shapes, conformers and spins, with the learned potential OrbMol-v2, 3 runs (4 to 9 atoms): 13 to 29 s each on 4 vCPUs (AMD EPYC, Intel Xeon).", "PBE0-D3(BJ) relaxations and vibrations, in the DFT code, 3 runs (4 to 9 atoms): 7 to 32 s each on 4 vCPUs (AMD EPYC).", "single points in four functionals, with PBE0's charges and bond orders, in the DFT code, 4 runs (4 to 9 atoms): 12 to 53 s each on 4 vCPUs (AMD EPYC).", "CCSD(T) in a triple-zeta basis, and MP2 in a quadruple-zeta one, in the DFT code, 2 runs (9 atoms): 15 to 16 s each on 8 vCPUs (AMD EPYC).", "CCSD(T) in a triple-zeta basis, and MP2 in a quadruple-zeta one, in the DFT code, 2 runs (4 to 5 atoms): 3 to 10 s each on 4 vCPUs (AMD EPYC).", "search for the saddle point, with the learned potential OrbMol-v2 (9 atoms): 97 s on 4 vCPUs (AMD EPYC).", "PBE0-D3(BJ) saddle search and vibrations, in the DFT code (9 atoms): 76 s on 4 vCPUs (AMD EPYC)."]}